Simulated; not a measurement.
{"material": "Pd₂In₃ with Ag on 2 of 8 Pd sites and Ga on 6 of 12 In sites", "family": "alloyed compounds of solder joints and wire bonds", "design": {"compound": "Pd2In3", "pad_additive": "Ag", "pad_percent": 30, "solder_additive": "Ga", "solder_percent": 50}, "formula": "Pd3AgIn3Ga3", "started_from": "a structure of the plain compound from a list of calculated crystals, which a learned potential may have relaxed", "space_group_of_that_start": "P-3m1", "method": "r²SCAN, at 0 K, with the cell and atoms relaxed and without spin–orbit coupling", "check_against_measurements": {"summary": "For plain compounds the change of volume passed its check against diffraction, where differences between two missed by 1.6 percentage points (root mean square, 106 crystals), or 2.1 for those of Fe and Co (19). So did an additive's effect on it in alloys without Fe or Co, missing by 0.8 in 10 series. The heat was compared with calorimetry on 52 crystals, and on 11 additions, whose effects it missed by 3.7 kJ for each mole of atoms, against a bar of 2.5, and the energy above rivals is unchecked.", "properties": {"change of volume": {"bar": "missed, with an error in an additive's effect of 1.01 percentage points in alloys with Fe or Co, the only ones that missed, against a bar of 1 and 1.7 for predicting no change", "least_change_taken_as_resolved": "2.2 percentage points"}, "heat of reaction": {"bar": "missed, with an error in a change of 11 kJ for each mole of atoms, against a bar of 8 and 27 for predicting no change", "least_change_taken_as_resolved": "11.1 kJ/mol of atoms"}}}, "warnings": "The compound is in the lowest of the ordered structures that were tried, which isn't always the one that is known, and it may form only when hot or under pressure. Most measured compounds of Cu, Ni, Fe and Co give out more heat than is calculated, so a positive heat needn't mean that one doesn't form. The rivals are the elements and a list of binary compounds, calculated in the same way, with no solid solutions or ternary compounds. Phonons aren't tested.", "volume_change_on_forming_from_the_solid_elements_percent": -6.54, "heat_of_formation_kJ_per_mole_of_atoms": -38.94, "energy_above_its_rivals_kJ_per_mole_of_atoms": 3.19, "rivals_lowest_mixture_by_shares_of_the_atoms": {"Ag9In4": 0.144, "Pd3Ga7": 0.274, "Pd3In7": 0.365, "PdGa": 0.217}, "largest_move_of_an_atom_on_relaxing_angstrom": 0.27, "largest_strain_of_the_cells_shape_percent": 2.1, "passes_the_test_of_stability": true, "test_of_stability": "On relaxing, no atom moves by over 0.6 Å and the cell's shape strains by at most 12%. The crystal also lies at most 5 kJ for each mole of atoms above its rivals, or, if the compound without additives already lies above its own rivals, at most 5 kJ more than that.", "volume_cubic_angstrom_per_atom": 18.547, "density_g_per_cm3": 8.781, "structure_before_relaxing": {"cell_angstrom": [[6.9966, 0.0, 0.0], [2.7595, 6.4294, 0.0], [2.8247, 1.8615, 8.2225]], "symbols": ["Ga", "Ga", "In", "Pd", "Pd", "Ga", "In", "In", "Ag", "Pd", "Ga", "Ga", "In", "Pd", "Pd", "Ga", "In", "In", "Ag", "Pd"], "fractional_positions": [[0.0, -0.0, 0.5], [0.84466, 0.51132, 0.911], [0.15534, 0.48868, 0.589], [0.09231, 0.75898, 0.78718], [0.90769, 0.24102, 0.71282], [0.0, 0.0, 0.0], [0.84466, 0.51132, 0.411], [0.15534, 0.48868, 0.089], [0.09231, 0.75898, 0.28718], [0.90769, 0.24102, 0.21282], [0.5, 0.5, 0.25], [0.34466, 0.01132, 0.661], [0.65534, 0.98868, 0.339], [0.59231, 0.25898, 0.53718], [0.40769, 0.74102, 0.46282], [0.5, 0.5, 0.75], [0.34466, 0.01132, 0.161], [0.65534, 0.98868, 0.839], [0.59231, 0.25898, 0.03718], [0.40769, 0.74102, 0.96282]]}, "structure_after_relaxing": {"cell_angstrom": [[7.0597, 0.0899, -0.0639], [2.867, 6.4485, -0.0649], [2.7992, 1.8423, 8.1581]], "symbols": ["Ga", "Ga", "In", "Pd", "Pd", "Ga", "In", "In", "Ag", "Pd", "Ga", "Ga", "In", "Pd", "Pd", "Ga", "In", "In", "Ag", "Pd"], "fractional_positions": [[0.00383, 0.01849, 0.50138], [0.8409, 0.51252, 0.90935], [0.15553, 0.47388, 0.6074], [0.09609, 0.76613, 0.78436], [0.8981, 0.24126, 0.72235], [0.03127, 0.01434, -0.01807], [0.84187, 0.50452, 0.41464], [0.13845, 0.49119, 0.07885], [0.09202, 0.75548, 0.28833], [0.90177, 0.22945, 0.21034], [0.52215, 0.51338, 0.24762], [0.33602, 0.00501, 0.66691], [0.63892, 0.98912, 0.35599], [0.58606, 0.25736, 0.54159], [0.39, 0.74435, 0.4661], [0.50842, 0.51849, 0.7368], [0.34749, 0.01048, 0.15689], [0.65789, 0.97274, 0.8294], [0.59927, 0.25967, 0.03459], [0.41399, 0.72217, 0.96515]]}, "additives_sites": "One ordered arrangement, the lowest that the learned potential PET-MAD found on relaxing candidates. It also gave the starting volume.", "run_times": ["search of arrangements with the learned potential PET-MAD (20 atoms): 76 s on 16 vCPUs (AMD EPYC).", "r²SCAN relaxation of the cell (20 atoms): 273 s on 16 vCPUs (AMD EPYC).", "r²SCAN relaxation of the cell (20 atoms): 337 s on 60 vCPUs (Intel Xeon).", "r²SCAN bands in the DFT code (20 atoms): 134 s on 60 vCPUs (Intel Xeon)."]}